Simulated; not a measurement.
{"formula": "LiPrSn2", "space_group": "Cmcm", "property": "Seebeck coefficient against doping and temperature", "of": {"carriers": "electrons"}, "method": {"name": "Boltzmann equation at a constant relaxation time, on HSE06's bands without spin–orbit coupling, as our own script fitted them to its levels and r²SCAN's", "program": "Our DFT code and BoltzTraP2 26.3.1", "known_error": "In our tests on five undoped semimetals at 300 K, it had the wrong sign in two, and missed the measured coefficients by 8 to 79 μV/K, while it gave another, Fe₂VAl, a false gap of about 1 eV. In later tests with our DFT code on ScAs and WSi₂, whose bands overlap by over 1 eV, it had the right signs, and missed their small coefficients by up to 7 μV/K. Our only test on a doped crystal whose bands overlap by over 0.1 eV in r²SCAN was Cu₃SbSe₄, which is really a semiconductor, and there it missed measured coefficients by up to 370 μV/K. Those tests were with spin–orbit coupling."}, "notes": ["Each mass is that of one parabolic band with as many electrons and the same conductivity or Seebeck coefficient. Those are of the electrons alone, and count the undoped crystal's own among them.", "The values without an axis are for grains of all orientations side by side.", "While one sign of carrier conducts, the coefficient depends on how the relaxation time changes with energy, and not on its length. The second set of values has scattering in proportion to the density of states, which in doped crystals missed measurements by more, nearly always falling short, and sometimes had the wrong sign. Among undoped semimetals it had the measured sign in CoSi, NbP, NbAs, TaAs and ScAs, but on r²SCAN's bands not in Fe₂VAl.", "Doping only moves the Fermi level in the static crystal's bands, which is crude at 10²¹ per cm³. Phonon drag and polarons are left out, and whether the crystal can be so doped or so heated isn't calculated.", "The remaining notes are on the crystal's structure and ground state.", "A real form can lie above another if it is made at high pressure or temperature. DFT can also misrank two forms, as r²SCAN puts rutile above anatase, and hcp Co above bcc.", "Pr is calculated as trivalent, with its 4f electrons held in the core, so their moment and levels are left out. Its PAW file is pslibrary's, regenerated with an added f projector that was set by agreement with VASP.", "The ground state's values with spin–orbit coupling are our DFT code's without it, plus the changes that VASP finds in r²SCAN, since our DFT code can't add it with our PAW files that hold 4f electrons in the core."], "caution": "Some of these results are doubtful; see the notes after them.", "structure": {"cell": {"a": 4.542, "b": 19.247, "c": 4.502}, "sites": [["Li", "4c", 0, 0.1748, 0.25], ["Pr", "4c", 0, 0.3937, 0.25], ["Sn", "4c", 0, 0.0439, 0.25], ["Sn", "4c", 0, 0.7499, 0.25]], "relaxed_in": "r²SCAN", "starting_structure": "a calculated one from the Materials Project"}, "values": {"seebeck_coefficient_microvolt_per_K": null}, "ground_state": {"method": "r²SCAN", "program": "our DFT code", "energy_above_hull_meV_per_atom": 19, "magnetic_order_without_4f_moments": "none"}, "notes_on_the_results": {"notes": ["The interpolation misses further points by about 19 meV, which is more than our check allows. So the figures are only a guide, and aren't counted as this crystal's values.", "The bands are r²SCAN's, corrected by a fit to HSE06's own levels at 86 k-points. Near the edges the fit misses a point that is left out of it by about 15 meV, on average.", "The bands have an overlap of 0.94 eV, against an overlap of 0.87 eV in r²SCAN. A narrow gap or an overlap can change much with the method, and these results with it. The 4f electrons of Pr are held in the core. That leaves out their moments, which would scatter the carriers, and their levels, which may lie in the gap and trap them.", "Within 0.3 eV of their bottom, the conduction bands have minima at a point near k = (0, 0, 0.39) (2 valleys), at a point near k = (0, 0.43, 0.5) (2 valleys, 0.12 eV higher), at a point near k = (0.11, 0.01, 0.25) (4 valleys, 0.14 eV higher), at a point near k = (0.07, 1, 0.39) (4 valleys, 0.15 eV higher) and further off at other points. Here k is in the reciprocal axes of the conventional cell. Valleys with a barrier of under 15 meV between them count as one.", "These bands leave out spin–orbit coupling, which our DFT code can't give with the PAW files that we made to hold 4f in the core. It would change the coefficient wherever it splits or moves a band's edge. In VASP's r²SCAN, the bands have an overlap of 0.77 eV with it, and an overlap of 0.84 eV without.", "BoltzTraP2 interpolated the bands from 763 k-points that symmetry leaves distinct, and misses further points in and around the overlap by about 19 meV.", "If the real crystal has a gap, even HSE06 may leave it too narrow or closed, since the structure was relaxed without one, which can move the bonds that set it.", "The undoped crystal's own electrons and holes change the coefficient by 10 μV/K or more up to 10²¹ per cm³ at 300 K, up to 10²¹ at 600 K and up to 10²¹ at 900 K, and the second set's often at heavier doping and lower temperature too. Those values hang on the overlap, and on giving electrons and holes the same relaxation time.", "The undoped values hang on the overlap, and the coefficient above all on the assumption that electrons and holes have the same relaxation time. At 300 K the two sets disagree even in its sign, so the bands alone don't settle it.", "The highest power factor is sought among the dopings of 10¹⁷ to 10²¹ per cm³ that give the coefficient the carriers' own sign, and leave the Fermi level within 0.5 eV of the overlap. At 300, 600 and 900 K its coefficient is under 100 μV/K in size, so the carriers' own conduction of heat would leave a poor thermoelectric.", "The remaining notes are on the crystal's structure and ground state.", "Another structure of this formula, one built by analogy with a form of LiPrGe₂, in space group Pnma, lies 8 meV per atom below the crystal."]}, "run_times": {"this_property": ["Our DFT code, r²SCAN single point with band energies, 4 runs (8 atoms, 270 k-points): from 11 s (bands at 18 k-points) to 15 s (bands at 48 k-points) on 4 vCPUs (AMD EPYC), summing to 53 s.", "Our DFT code, r²SCAN single point with band energies, 3 runs (8 atoms, 270 k-points): from 9 s (bands at 237 k-points) to 18 s (bands at 258 k-points) on 16 vCPUs (AMD EPYC), summing to 39 s.", "Gaussian-process model of a hybrid's correction to the bands, 4 runs: 1 to 2 s each on 4 vCPUs (AMD EPYC), summing to 7 s.", "Our DFT code, HSE06 single point with band energies, 3 runs (8 atoms, 60 k-points, light settings): from 3.0 min (bands at 20 k-points) to 4.4 min (bands at 28 k-points) on 16 vCPUs, summing to 11 min.", "BoltzTraP2, band interpolation and Boltzmann transport (8 atoms, 10 bands, 763 irreducible k-points): 25 s on 4 vCPUs (AMD EPYC).", "BoltzTraP2, band interpolation and search for valleys (8 atoms, 10 bands, 763 irreducible k-points): 19 s on 4 vCPUs (AMD EPYC).", "Together these used 3.1 vCPU-hours."]}}